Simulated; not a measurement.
{"formula": "Th2OsI2", "space_group": "R-3m", "property": "Mössbauer parameters", "of": {"nucleus": "189Os"}, "method": {"name": "r²SCAN+rVV10", "program": "dft", "known_error": "These runs use's own PAW data, which differ from the ground state's."}, "notes": ["The parameters are for atoms at rest. Velocities are for the γ ray of 36.2 keV. The coupling is eQVzz, for the ground level's tabulated quadrupole moment Q of +860 mb (Stone, IAEA, INDC(NDS)-0833, 2021).", "The isomer shift is against a source of ¹⁸⁹Ir, from the density at the nucleus by a straight line that is fitted to the measured shifts of 5 sites. So few sites, none of them in an alloy, make the known error itself unsure, and three of them are complex ions, which we calculated in salts of our own choice. We haven't compared this nucleus's calculated couplings with measured ones.", "Spin–orbit coupling is left out, which can move the gradients at and beside Th, Os and I. In our tests it moved some heavy elements' by next to nothing, and Bi's in Bi₂Se₃ by over half."], "structure": {"cell": {"a": 4.162, "c": 33.28}, "sites": [["Th", "6c", 0, 0, 0.3791], ["Os", "3a", 0, 0, 0], ["I", "6c", 0, 0, 0.2177]], "relaxed_in": "r²SCAN+rVV10", "starting_structure": "a guess, made by putting other elements into a known structure and scaling its cell"}, "values": {"sites": {"Os": {"isomer_shift_mm_per_s": -3.48, "quadrupole_coupling_mm_per_s": -12.62, "Vzz_1e21_V_per_m2": -17.7, "asymmetry": 0, "Vzz_axis": "along c"}}}, "ground_state": {"method": "r²SCAN+rVV10", "program": "dft", "energy_above_hull_meV_per_atom": 0, "magnetic_order": "none"}, "notes_on_the_results": {"notes": ["By Löwdin's projections in the DFT code, Os's d orbitals hold 7.22 electrons, and dxy + dx²−y² − (dxz + dyz)/2 − dz² is −0.02, with z along the axis of Vzz. These counts move charge from anions to cations, so they compare only between sites with like neighbours, and to about 0.03 electron. A positive imbalance makes Vzz more positive, but uneven p orbitals, which aren't counted, often outweigh it."]}, "run_times": {"this_property": ["r²SCAN+rVV10 single point with electric field gradients (5 atoms, 2,646 k-points): 33 s on 4 vCPUs (AMD EPYC).", "r²SCAN+rVV10 single point with electric field gradients on a coarser k-mesh as a check (5 atoms, 1,250 k-points): 26 s on 4 vCPUs (Intel Xeon).", "r²SCAN+rVV10 single point (5 atoms, 675 k-points): 13 s on 4 vCPUs (AMD EPYC).", "Together these used 4.8 vCPU-minutes."]}}